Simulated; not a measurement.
{"formula": "Zn2FeWO6", "space_group": "P1", "property": "altermagnetism and spin splitting", "method": {"name": "r²SCAN+U (U = 2.5 eV on Fe and 3 eV on W)", "program": "dft", "known_error": "Its classing of a given order agreed with a second analysis for all 137 antiferromagnets in our tests, so it is as sure as the calculated order and structure."}, "notes": ["The values leave out spin–orbit coupling.", "The remaining notes are on the crystal's structure and ground state.", "In our tests on oxides, the gap in r²SCAN with a U missed measured ones by 0.5 eV on average, and was about as often too wide as too narrow.", "r²SCAN+U can choose the wrong magnetic order, or give one to a crystal that really has none."], "structure": {"cell": {"a": 5.173, "b": 5.198, "c": 5.505, "alpha": 91.32, "beta": 117.14, "gamma": 119.27}, "sites": [["Zn", "1a", 0, 0, 0], ["Zn", "1a", 0.0673, 0.534, 0.6097], ["Fe", "1a", 0.485, 0.2409, 0.736], ["W", "1a", 0.4946, 0.748, 0.2449], ["O", "1a", 0.0117, 0.6405, 0.9567], ["O", "1a", 0.3155, 0.3617, 0.9542], ["O", "1a", 0.3262, 0.4987, 0.4425], ["O", "1a", 0.5921, 0.9462, 0.965], ["O", "1a", 0.6052, 0.113, 0.4529], ["O", "1a", 0.9393, 0.8259, 0.4436]], "relaxed_in": "r²SCAN+U (U = 2.5 eV on Fe and 3 eV on W)", "starting_structure": "a calculated one from the Alexandria database"}, "values": {"is_altermagnet": false, "largest_spin_moment_within_a_sphere_μB": 3.41}, "ground_state": {"method": "r²SCAN+U", "program": "dft", "energy_above_hull_meV_per_atom": 64, "magnetic_order": "antiferromagnetic"}, "notes_on_the_results": {"notes": ["In the calculated order, spins are parallel out to 5.24 Å, and opposed in all of the Fe–Fe pairs at 5.51 Å and in all at 5.52 Å. The real crystal's pattern can be another.", "It isn't an altermagnet, since a translation takes one spin's atoms to the other's, which makes the two spins' bands the same at every k-point. None of the orders that were searched is one."]}}